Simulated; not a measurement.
{"formula": "MgZrTeO6", "space_group": "P-31c", "property": "lattice thermal conductivity", "of": {"temperature_K": 600}, "method": {"name": "the phonons' Boltzmann equation with three-phonon, four-phonon and isotope scattering, and wave-like tunnelling between branches, on forces from r²SCAN", "program": "The DFT code, phono3py 4.13 and FourPhonon 1.3, with our own scripts for the force constants", "known_error": "In our test of r²SCAN near 300 K on 7 crystals with such strongly damped phonons, it was typically a factor of 1.4 from the measured value, and mostly too low."}, "notes": ["The crystal is taken as perfectly ordered, and any mixing of its elements on one kind of site, as in a solid solution, would usually lower the conductivity, and greatly if their masses differ widely.", "The conductivity is a mean over directions, for the perfect lattice as it is at 0 K, whether or not that survives to this temperature.", "The force constants were fitted to the forces in 78 randomly displaced supercells, with Born charges found by perturbation theory with r²SCAN.", "The strongest bonds set the cubic forces' share, which says little of a loosely held atom.", "The carriers' medians are weighted by the heat that each mode carries, and that of the free path needn't be the product of the other two. These medians follow whichever modes still carry the heat, so more scattering can raise them.", "Branches are counted from the lowest at each wavevector.", "The phonons' mesh has 405 wavevectors, and a listed mode's share of the heat is that of all its equivalent wavevectors together. The modes nearest Γ also stand for the longer waves that the mesh misses, so their shares, and those of the lowest frequencies, depend on the mesh.", "Tunnelling between branches is in the conductivity, and is left out of the shares of the heat and of the medians.", "Wavevectors q are in the reciprocal axes of the conventional cell.", "The values leave out spin–orbit coupling.", "The remaining notes are on the crystal's structure and ground state.", "The gap in r²SCAN is typically 20 to 30% too narrow, by our tests."], "caution": "Some of these results are doubtful; see the notes after them.", "structure": {"cell": {"a": 5.279, "c": 8.945}, "sites": [["Mg", "2b", 0, 0, 0], ["Zr", "2c", "1/3", "2/3", 0.25], ["Te", "2d", "2/3", "1/3", 0.25], ["O", "12i", 0.0252, 0.3624, 0.6321]], "relaxed_in": "r²SCAN", "starting_structure": "a calculated one from the Alexandria database"}, "values": {"conductivity_W_per_m_K": 2.3, "conductivity_by_axis_W_per_m_K": {"a": 2.6, "b": 2.6, "c": 1.7}, "isotopically_pure_conductivity_W_per_m_K": 2.3, "conductivity_in_100_nm_grains_W_per_m_K": 2.0, "conductivity_by_axis_within_one_100_nm_grain_W_per_m_K": {"a": 2.3, "b": 2.3, "c": 1.5}, "frequency_below_which_heat_is_carried_in_100_nm_grains_cm-1": {"50%": 97, "90%": 352}, "percent_of_heat_by_the_lowest_three_branches_in_100_nm_grains": 45, "lattice_thermal_diffusivity_mm2_per_s": 0.72, "isochoric_heat_capacity_MJ_per_m3_K": 3.17, "heat_carriers": {"median_free_path_nm": 8.9, "median_speed_km_per_s": 3.2, "median_lifetime_ps": 2.5, "percent_of_heat_capacity_that_carries_half_the_heat": 0.84}, "frequency_below_which_heat_is_carried_cm-1": {"50%": 82, "90%": 335}, "percent_of_heat_by_frequency_cm-1": {"0 to 100": 58, "100 to 200": 26, "200 to 300": 5, "300 to 400": 4, "400 to 500": 2, "500 to 600": 2, "over 600": 3}, "percent_of_heat_by_branch": {"1": 8, "2": 21, "3": 22, "4": 2, "5": 4, "6": 8, "7 to 54": 35}, "modes_that_carry_the_most_heat": [{"branch": 3, "at": "q = (1/9, 0, 0)", "equivalent_wavevectors": 6, "frequency_cm-1": 57, "speed_km_per_s": 6.9, "lifetime_ps": 6.2, "percent_of_heat": 8.6}, {"branch": 2, "at": "q = (1/9, 0, 1/5)", "equivalent_wavevectors": 12, "frequency_cm-1": 37, "speed_km_per_s": 3.2, "lifetime_ps": 12, "percent_of_heat": 6.4}, {"branch": 2, "at": "q = (1/9, 0, 0)", "equivalent_wavevectors": 6, "frequency_cm-1": 30, "speed_km_per_s": 3.6, "lifetime_ps": 16, "percent_of_heat": 5.9}, {"branch": 3, "at": "q = (1/9, 0, 1/5)", "equivalent_wavevectors": 12, "frequency_cm-1": 65, "speed_km_per_s": 5.9, "lifetime_ps": 2.6, "percent_of_heat": 4.6}, {"branch": 3, "at": "q = (0, 0, 1/5)", "equivalent_wavevectors": 2, "frequency_cm-1": 38, "speed_km_per_s": 5.0, "lifetime_ps": 12, "percent_of_heat": 3.0}, {"branch": 7, "at": "q = (2/9, 0, 1/5)", "equivalent_wavevectors": 12, "frequency_cm-1": 112, "speed_km_per_s": 5.6, "lifetime_ps": 2.2, "percent_of_heat": 2.6}, {"branch": 1, "at": "q = (1/9, 0, 1/5)", "equivalent_wavevectors": 12, "frequency_cm-1": 35, "speed_km_per_s": 3.3, "lifetime_ps": 4.1, "percent_of_heat": 2.2}, {"branch": 7, "at": "q = (1/9, 1/9, 1/5)", "equivalent_wavevectors": 6, "frequency_cm-1": 102, "speed_km_per_s": 5.5, "lifetime_ps": 3.0, "percent_of_heat": 1.9}], "heat_capacity_weighted_anharmonic_linewidth_percent_of_frequency": 5.5, "cubic_forces_at_classical_thermal_displacements_percent_of_harmonic": 19, "four_phonon_percent_of_heat_carrying_phonons_scattering": 13, "tunnelling_percent_of_conductivity": 23}, "ground_state": {"method": "r²SCAN", "program": "dft", "energy_above_hull_meV_per_atom": 115, "magnetic_order": "none"}, "notes_on_the_results": {"notes": ["The conductivity would be 13% higher without four-phonon scattering, and unchanged in the relaxation-time approximation.", "Our own correction for the longest sound waves, which phono3py's mesh samples poorly, gives 11% of the conductivity.", "The grains' walls are taken to scatter every phonon. The conductivity in grains includes 0.53 W/(m K) of tunnelling, which was calculated again with the walls' scattering added to the modes' widths. The values by axis within one grain include tunnelling.", "Tunnelling isn't calculated again for the mean values without four-phonon scattering and with one isotope of each element, but is held at 0.52 W/(m K).", "By the fitted force constants, the lowest optical mode at Γ is 65 cm⁻¹, moving the atoms mostly along c, with 78% of its kinetic energy on Zr and 15% on Te; and the lowest mode of the waves that double the cell, at M, is 51 cm⁻¹, moving the atoms mostly along c, with 78% of its kinetic energy on Zr, 12% on O and 10% on Mg. A mode can be low because its atoms are heavy, so these shares needn't show which atom is held most loosely.", "At 600 K its phonons are strongly damped. Heat then also shifts their frequencies, which is left out, and can change the value by a third or more.", "A separate calculation of its harmonic spectrum, by frozen waves, found no imaginary mode at its own wavevectors."]}, "run_times": {"this_property": ["Drawing of randomly displaced supercells: 2 s on 4 vCPUs (Intel Xeon).", "r²SCAN single point, 76 runs: from 5 s (54 atoms, 2×2×2 k-mesh) to 26 s (90 atoms, 4 k-points) on 16 vCPUs, summing to 16 min.", "r²SCAN single point, 6 runs (54 atoms, 6 k-points): 20 to 28 s each on 4 vCPUs (Intel Xeon), summing to 2.4 min.", "r²SCAN DFPT permittivity and Born charges with their ground state (18 atoms, 48 k-points, further k-points of its own for the field's response): 17 s on 16 vCPUs (Intel Xeon).", "phono3py and FourPhonon, phonon Boltzmann transport with three-phonon scattering and randomly sampled four-phonon processes, after a fit of force constants to given forces (18 atoms, 405 three-phonon q-points): 4.2 min on 16 vCPUs (AMD EPYC).", "Together these used 5.6 vCPU-hours."]}}